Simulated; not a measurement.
{"formula": "YScMg6", "space_group": "P4/mmm", "property": "plasma frequency and Fermi velocity", "method": {"name": "r²SCAN", "program": "The DFT code and BoltzTraP2 26.3.1", "known_error": "In our tests on 28 metals, its plasma frequencies missed the measured ones by 13% in the median and were mostly too high, most of all in the magnets Fe and FeSn, at 1.7 and 2.6 times the measured."}, "notes": ["BoltzTraP2 interpolated the bands from 6405 irreducible k-points. The sums over the Fermi surface are at 300 K, without spin–orbit coupling. The plasma frequency is Drude's, unscreened. All electrons are taken to have one mean free path λ, which isn't calculated. Correlations that make electrons heavier are left out.", "These are the figures of the magnetic order that is given, and can change much with that order."], "caution": "The crystal's structure or ground state is in some doubt; see the notes after the results.", "values": {"plasma_frequency_eV": 3.24, "rms_fermi_velocity_1e5_m_per_s": 3.3, "resistivity_times_mean_free_path_1e-16_ohm_m2": 17.9, "lowest_plasma_frequency_eV": 3.22, "highest_plasma_frequency_eV": 3.27, "resistivity_times_mean_free_path_along_best_axis_1e-16_ohm_m2": 17.7, "resistivity_times_mean_free_path_along_worst_axis_1e-16_ohm_m2": 18.1}, "structure": {"cell": {"a": 4.637, "c": 8.978}, "sites": [["Y", "1a", 0, 0, 0], ["Sc", "1b", 0, 0, 0.5], ["Mg", "1c", 0.5, 0.5, 0], ["Mg", "1d", 0.5, 0.5, 0.5], ["Mg", "4i", 0, 0.5, 0.2585]], "relaxed_in": "r²SCAN", "starting_structure": "a calculated one from the Alexandria database"}, "ground_state": {"method": "r²SCAN", "program": "dft", "energy_above_hull_meV_per_atom": 17, "magnetic_order": "antiferromagnetic"}, "notes_on_the_results": {"notes": ["The plasma frequency is 3.22 eV in the ab plane and 3.27 along c, with a root mean square of 3.24. On their own k-mesh, these sums have 0.89 states per eV and atom at the Fermi level.", "The resistivity times λ is 18.1 × 10⁻¹⁶ Ω m² in the ab plane and 17.7 along c, with a harmonic mean of 17.9.", "The remaining notes are on the crystal's structure and ground state.", "Another structure of this formula, one from OQMD in space group P4/mmm too but with its atoms arranged differently, lies 12 meV per atom below the crystal.", "Only some starts reach its moments, and DFT often gives such a metal moments that the real one lacks, so this one's may not be real."]}, "run_times": {"this_property": ["r²SCAN single point with band energies, 23 runs (16 atoms, 256 k-points, spin-polarised): from 20 s (bands at 144 k-points) to 93 s (bands at 800 k-points) on 16 vCPUs, summing to 24 min.", "BoltzTraP2, band interpolation and Boltzmann transport, 6 runs (16 atoms): from 4 s (18 bands, 30 irreducible k-points) to 62 s (20 bands, 2,370 irreducible k-points) on 4 vCPUs (AMD EPYC), summing to 1.7 min.", "BoltzTraP2, band interpolation and Boltzmann transport (16 atoms, 20 bands, 6,405 irreducible k-points): 3.4 min on 32 vCPUs (AMD EPYC).", "Together these used 8.2 vCPU-hours."]}}